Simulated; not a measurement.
{"material": "amorphous La₀.₈Zr₀.₂O₁.₆ on 4H-SiC", "family": "amorphous insulators on GaN and silicon carbide", "design": {"channel": "4H-SiC", "host": "La", "guest": "Zr", "share": 0.2, "nitrogen": 0}, "what": "one cell of amorphous La₀.₈Zr₀.₂O₁.₆", "formula": "La28Zr7O56", "method": "Quenched from the melt with the learned potential PET-MAD, which also gave the vibrations, and relaxed with its cell in r²SCAN (our DFT code). The gap with vibrations is from one snapshot, so its difference from the gap at rest is noisy. A gap is at Γ. It passes over one filled level for every 20 anions, and up to as many empty ones that are spread over fewer than ten atoms. The optical permittivity is from r²SCAN in VASP.", "check_against_measurements": {"summary": "Barriers for holes were compared with 18 photoemission values from three groups, mostly of simple oxides on GaN. A change of insulator within one group's values was 0.63 eV off, against 1.03 eV for predicting no change, but among the metal oxides alone it was hardly better than predicting no change. Barriers for electrons failed the same check (1.6 eV off, no better than no change), and oxynitrides, the interface's own dipole and the other properties are unchecked.", "properties": {"barrier for holes": {"bar": "missed, with an error in a change of 0.63 eV, where 0.5 was allowed and predicting no change gives 1.03", "least_change_taken_as_resolved": "0.65 eV"}}, "failed": {"barrier for electrons": "an error in a change of 1.63 eV, against a bar of 0.50 and 1.60 for predicting no change"}}, "known_limit": "Against 12 measured cases on GaN and SiC, ten of this method's conduction edges were within about 0.8 eV, as often high as low. MgO's was about 3 eV too low, and that of an oxide of Al and Ti 1.5 eV too high. So a change in the barrier for electrons between insulators was no better than predicting none.", "caveats": ["By our own rule, a cell is partly crystallised if its cations' strongest Bragg peak is over half a perfect crystal's. Glassy ones have 0.15 to 0.4 of it, and some lie between.", "The hybrid's gaps of these glasses can miss those of real films by about 2 eV either way. Silica's is 9.9 eV against a measured 8.9 (Afanas'ev and Stesmans, 2000), and MgO's barriers on GaN are 2.3 eV for holes and 0.1 for electrons, against a measured 1.2 and 2.8 (Supardan and colleagues, 2019)."], "quench_ps": 13.8, "partly_crystallised": false, "density_g_cm3": 5.906, "optical_permittivity_zz": 4.177, "gap_ev": {"r2scan": 4.053, "hse06": 5.072, "dielectric_dependent_pbe0": 5.719, "dielectric_dependent_pbe0_with_vibrations": 5.568}, "cations": {"La": {"anions_around": 6.536, "median_bond_angstrom": 2.474}, "Zr": {"anions_around": 5.714, "median_bond_angstrom": 2.111}}, "largest_force_left_ev_angstrom": 0.034, "structure_from_learned_potential": {"lattice_angstrom": [[11.467, 0.0, 0.0], [0.0, 11.467, 0.0], [0.0, 0.0, 11.467]], "sites_fractional": [["O", 0.4531, 0.2245, 0.0383], ["O", 0.1865, 0.3723, 0.8827], ["O", 0.7187, 0.4194, 0.3657], ["La", 0.0609, 0.374, 0.72], ["O", 0.6348, 0.4184, 0.893], ["La", 0.7725, 0.9492, 0.7534], ["La", 0.3867, 0.4966, 0.6059], ["La", 0.3284, 0.5238, 0.1853], ["O", 0.7695, 0.8831, 0.5479], ["O", 0.7237, 0.7787, 0.8735], ["O", 0.0355, 0.4878, 0.5531], ["O", 0.6392, 0.728, 0.1084], ["O", 0.7121, 0.473, 0.1036], ["La", 0.6641, 0.2863, 0.727], ["La", 0.5643, 0.2866, 0.3834], ["O", 0.867, 0.3257, 0.8162], ["O", 0.6905, 0.9241, 0.3232], ["O", 0.3581, 0.1494, 0.4294], ["O", 0.5126, 0.3302, 0.5714], ["La", 0.8641, 0.1743, 0.9651], ["La", 0.1158, 0.0308, 0.7861], ["O", 0.3092, 0.5206, 0.4165], ["O", 0.3338, 0.9676, 0.8593], ["Zr", 0.2846, 0.8616, 0.993], ["O", 0.1541, 0.5304, 0.0653], ["O", 0.5028, 0.4003, 0.2252], ["O", 0.3821, 0.9745, 0.0927], ["La", 0.6441, 0.7055, 0.6114], ["O", 0.892, 0.9435, 0.9648], ["O", 0.9484, 0.3624, 0.0506], ["La", 0.0293, 0.654, 0.2022], ["O", 0.9738, 0.2714, 0.4088], ["O", 0.6608, 0.9646, 0.0799], ["O", 0.9761, 0.9622, 0.3959], ["O", 0.6898, 0.2301, 0.106], ["La", 0.9018, 0.1197, 0.5079], ["Zr", 0.3391, 0.7068, 0.4022], ["O", 0.9624, 0.7054, 0.4364], ["O", 0.215, 0.6925, 0.2732], ["O", 0.2308, 0.7807, 0.5302], ["La", 0.3469, 0.1566, 0.2053], ["Zr", 0.7043, 0.0796, 0.2142], ["O", 0.0819, 0.1616, 0.9919], ["O", 0.1215, 0.8422, 0.0559], ["La", 0.3633, 0.8277, 0.6943], ["La", 0.5108, 0.071, 0.9275], ["Zr", 0.5676, 0.3603, 0.0522], ["O", 0.5361, 0.098, 0.2714], ["O", 0.7281, 0.6819, 0.4168], ["Zr", 0.7775, 0.8234, 0.0479], ["La", 0.8521, 0.5206, 0.4805], ["La", 0.8567, 0.3283, 0.2403], ["O", 0.2224, 0.563, 0.6946], ["La", 0.3561, 0.1909, 0.6295], ["La", 0.5083, 0.8627, 0.206], ["La", 0.5989, 0.0013, 0.4892], ["O", 0.4604, 0.6765, 0.5348], ["O", 0.4589, 0.6687, 0.271], ["La", 0.1416, 0.3811, 0.4073], ["O", 0.89, 0.6753, 0.0334], ["La", 0.6405, 0.5792, 0.257], ["La", 0.024, 0.989, 0.1688], ["O", 0.5551, 0.9014, 0.6677], ["Zr", 0.1211, 0.3345, 0.0389], ["La", 0.0763, 0.6804, 0.6163], ["La", 0.2634, 0.5687, 0.8887], ["La", 0.0071, 0.765, 0.8928], ["O", 0.4001, 0.8811, 0.3865], ["O", 0.3863, 0.7273, 0.0197], ["O", 0.2488, 0.0108, 0.6357], ["La", 0.8364, 0.4941, 0.924], ["O", 0.209, 0.7728, 0.8397], ["La", 0.5619, 0.6345, 0.9325], ["O", 0.0237, 0.1607, 0.6803], ["O", 0.7338, 0.5371, 0.6488], ["O", 0.4512, 0.6454, 0.772], ["O", 0.7197, 0.1149, 0.6085], ["La", 0.2183, 0.977, 0.4365], ["O", 0.7373, 0.1687, 0.369], ["O", 0.2311, 0.3374, 0.5927], ["O", 0.9796, 0.4868, 0.2958], ["O", 0.2152, 0.3285, 0.1916], ["O", 0.8813, 0.8275, 0.2091], ["O", 0.7085, 0.1113, 0.8542], ["O", 0.1883, 0.0484, 0.2554], ["Zr", 0.8459, 0.8307, 0.3919], ["O", 0.9831, 0.8858, 0.7268], ["O", 0.4366, 0.4906, 0.0122], ["O", 0.4898, 0.1975, 0.7777], ["O", 0.9964, 0.5802, 0.8038], ["O", 0.8775, 0.1225, 0.1725]]}, "structure_after_r2scan": {"lattice_angstrom": [[11.498, -0.16, -0.051], [-0.16, 11.481, 0.088], [-0.051, 0.088, 11.557]], "sites_fractional": [["O", 0.4386, 0.2342, 0.0329], ["O", 0.1872, 0.3743, 0.8858], ["O", 0.721, 0.4191, 0.3685], ["La", 0.0601, 0.3951, 0.7255], ["O", 0.6351, 0.4325, 0.8995], ["La", 0.7824, 0.9379, 0.7529], ["La", 0.3756, 0.4964, 0.6062], ["La", 0.3278, 0.514, 0.1941], ["O", 0.7741, 0.8979, 0.5408], ["O", 0.7331, 0.7667, 0.879], ["O", 0.0387, 0.5005, 0.555], ["O", 0.6495, 0.7183, 0.1106], ["O", 0.7188, 0.4531, 0.1183], ["La", 0.6621, 0.3049, 0.7209], ["La", 0.5784, 0.2745, 0.405], ["O", 0.8651, 0.3346, 0.8108], ["O", 0.6905, 0.9259, 0.313], ["O", 0.3995, 0.1101, 0.4733], ["O", 0.4995, 0.3431, 0.5775], ["La", 0.8647, 0.1699, 0.9457], ["La", 0.0944, 0.0175, 0.7899], ["O", 0.2989, 0.522, 0.4173], ["O", 0.357, 0.9703, 0.8474], ["Zr", 0.296, 0.8733, 0.9833], ["O", 0.1609, 0.5308, 0.0682], ["O", 0.5005, 0.3816, 0.2292], ["O", 0.3869, 0.9835, 0.0901], ["La", 0.6466, 0.6992, 0.6017], ["O", 0.8981, 0.9372, 0.9549], ["O", 0.9512, 0.3586, 0.0474], ["La", 0.0326, 0.6607, 0.2134], ["O", 0.9566, 0.2887, 0.4417], ["O", 0.6646, 0.9551, 0.0718], ["O", 0.9653, 0.9773, 0.3913], ["O", 0.674, 0.211, 0.07], ["La", 0.875, 0.1209, 0.5061], ["Zr", 0.3418, 0.7075, 0.3996], ["O", 0.9645, 0.7153, 0.4312], ["O", 0.2196, 0.6979, 0.2716], ["O", 0.24, 0.7839, 0.5302], ["La", 0.3569, 0.1613, 0.1994], ["Zr", 0.703, 0.0795, 0.2018], ["O", 0.083, 0.1609, 0.997], ["O", 0.1324, 0.8679, 0.0452], ["La", 0.3717, 0.8184, 0.6987], ["La", 0.5259, 0.0828, 0.9325], ["Zr", 0.5639, 0.3603, 0.0549], ["O", 0.5401, 0.1031, 0.268], ["O", 0.729, 0.6828, 0.4139], ["Zr", 0.7861, 0.8211, 0.0493], ["La", 0.8555, 0.5213, 0.4786], ["La", 0.8545, 0.3311, 0.2357], ["O", 0.2159, 0.5612, 0.7034], ["La", 0.3588, 0.1886, 0.6503], ["La", 0.5099, 0.8524, 0.1916], ["La", 0.5763, 0.9868, 0.4773], ["O", 0.4607, 0.6745, 0.5341], ["O", 0.4603, 0.6618, 0.2737], ["La", 0.1317, 0.3818, 0.4146], ["O", 0.8965, 0.6709, 0.0427], ["La", 0.6385, 0.5709, 0.2597], ["La", 0.0318, 0.0046, 0.1642], ["O", 0.5593, 0.8862, 0.6627], ["Zr", 0.1222, 0.3337, 0.0409], ["La", 0.0769, 0.6929, 0.6149], ["La", 0.2706, 0.5691, 0.8952], ["La", 0.0171, 0.7532, 0.9035], ["O", 0.408, 0.8771, 0.3762], ["O", 0.4028, 0.7458, 0.0183], ["O", 0.2126, 0.0306, 0.6371], ["La", 0.8372, 0.4919, 0.9343], ["O", 0.2188, 0.7714, 0.8437], ["La", 0.5672, 0.6384, 0.931], ["O", 0.9388, 0.0973, 0.72], ["O", 0.7264, 0.5258, 0.6379], ["O", 0.4475, 0.6405, 0.773], ["O", 0.676, 0.1567, 0.5624], ["La", 0.2295, 0.9799, 0.4431], ["O", 0.7513, 0.1787, 0.34], ["O", 0.2206, 0.3272, 0.5958], ["O", 0.9811, 0.4879, 0.2976], ["O", 0.2129, 0.3257, 0.1953], ["O", 0.89, 0.8342, 0.2051], ["O", 0.7086, 0.1004, 0.8347], ["O", 0.1908, 0.0659, 0.2713], ["Zr", 0.8466, 0.8409, 0.3866], ["O", 0.9877, 0.8481, 0.7275], ["O", 0.4427, 0.4979, 0.025], ["O", 0.4961, 0.2165, 0.7892], ["O", 0.9961, 0.5744, 0.8111], ["O", 0.8744, 0.1235, 0.1541]]}, "run_times": ["r²SCAN and HSE06 on the channel's crystal in our DFT code (8 atoms): 8 s on 16 vCPUs (Intel Xeon).", "melt, quench and vibrations of the glass with PET-MAD, 6 runs (91 atoms): 1,679 to 1,784 s each on 4 vCPUs (AMD EPYC).", "r²SCAN relaxation of the glass in our DFT code, 6 runs (91 atoms): 136 to 759 s each on 16 vCPUs (AMD EPYC, Intel Xeon).", "levels of the glass in our DFT code, once with HSE06 and twice with dielectric-dependent PBE0, 6 runs (91 atoms): 269 to 463 s each on 16 vCPUs (AMD EPYC, Intel Xeon).", "melt and quench of the insulator on the channel with PET-MAD, 10 runs (271 atoms): 779 to 1,864 s each on 16 vCPUs (AMD EPYC, Intel Xeon).", "r²SCAN relaxation of the stack in our DFT code, 10 runs (367 atoms): 236 to 747 s each on 16 vCPUs (AMD EPYC, Intel Xeon)."]}